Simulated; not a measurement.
{"property": "core-level binding energies and their shifts (XPS)", "surface": "bare GaAs(110)", "species": "O2 (oxygen), adsorbed whole. 1 of its O is bonded to 1 As of the surface; 1 of its O is bonded to 2 Ga of the surface. Within the slab 1 As–Ga bond opened.", "structure_from": "r²SCAN+rVV10 in our DFT code relaxed it, after a search with a learned potential. It's the lowest structure found in which the adsorbate stays whole, and its reactions, which may lead lower, weren't searched for. In that functional it lies at -0.89 eV from the clean slab and the free adsorbate.", "series": ["Core levels after adsorption of light diatomic gases on bare GaAs(110), changing the molecule", "Core levels after adsorption of oxidants on bare GaAs(110), changing the oxidant", "Core levels after adsorption of O2 on the bare (110) faces of zinc-blende semiconductors, changing the compound"], "slab": "The slab was cut from the bulk crystal, with 5 atomic layers and a bare, relaxed back. The lowest 2 are held. Here its cell has 30 Ga, 30 As and 2 O in all, on 1.35 nm², which makes 0.74 of the added species per nm².", "definition": "A binding energy is the energy that takes one electron out of that atom's core shell, with the other electrons relaxed and the nuclei held, as in the main line of an X-ray photoelectron spectrum (XPS). It counts from the clean face's vacuum level, with the substrate's own lines held where they are on the clean face, as spectra are aligned in practice. A measured spectrum counts from the sample's Fermi level, and so lies several eV lower, so it's the distances between the lines here, the substrate's included, that compare with one. A shift is this line less the other, so that a positive one is a higher binding energy. Its initial-state part is the change in the depth of the shell's Kohn–Sham level without a hole, and its final-state part is the rest, which is negative where the hole is better screened. Satellites, multiplets and vibrations are left out.", "method": "Plane-wave PAW DFT in VASP 6.6.1, in r²SCAN, HSE06 and PBEsol, all on that one structure, with a cutoff of 450 eV, real-space projectors, Gaussian smearing of 0.05 eV, a shifted 2×2 mesh, and the Coulomb kernel cut off across the vacuum. The PAW files are Ga_d, As_GW and O. Each energy is the difference of two self-consistent total energies, with and without the hole (ΔSCF). The hole is spherical and has no spin, and the rest of the core is frozen. The runs have no spin. The electron leaves the slab. Our own classical correction turns the thin slab, with a hole in every cell, into a thick solid with one hole. It treats the hole as a charge in a layered dielectric (after Komsa and Pasquarello, Phys. Rev. Lett. 110, 095505, 2013), whose permittivity is the slab's own answer to a field in r²SCAN. With a hole the bands' fillings are held, with few or no empty bands, so VASP's warnings of too few bands and of their order are expected. The energy is minimised until a step gains under 3 meV, or for at most 16 steps (twice, if those still gain over 30), in PBEsol from the ground state's orbitals, and then in each other functional from the last one's. That aims at the state which grows out of the ground state, though where the hole pulls an empty level down, electrons can drift into it. HSE06 took one point of that mesh, plus r²SCAN's change from there to the whole mesh. Charges are Bader's, from critic2, and count the hole's own. They're only a rough guide to a shift, since a hole makes its atom's basin swell, and the border between two atoms of one element moves easily. So a species' gain of Bader electrons overstates what the hole draws from the slab, most of all where its atom is bonded to the surface. A bond here is a distance within about 0.4 Å of the sum of two covalent radii.", "scale": "The calculation gives only differences, so each functional is made to match one measured line of each element, which no shift depends on: O 1s at 539.9 eV in H2O gas (as given by Ozaki et al., 2016); Ga 2p3/2 at 1116.4 eV from the Fermi level in gallium (as given by the X-Ray Data Booklet), with HSE06 made to match r²SCAN on GaMe3 gas instead; As 3d5/2 at 41.7 eV from the Fermi level in arsenic (as given by the X-Ray Data Booklet), with HSE06 made to match r²SCAN on AsH3 gas instead. ", "known_errors": "Our lab check was on bare and ended faces of Si, Ge, diamond and SiC, small organic molecules on Si and Ge, and bare III–V faces. r²SCAN missed 31 measured shifts between two lines of one element in one sample by 0.12 eV on average, or 25% of their mean size (HSE06 by 0.12 eV and PBEsol by 0.14 eV), and by 0.6 at most, and had the right sign in 24 of the 25 of 0.2 eV or more. It missed 6 distances between lines of unlike elements by 0.17 eV on average, or 0.06% (HSE06 by 0.16 eV and PBEsol by 0.24 eV), and by 0.3 at most. In a change of those from one species or surface to another it missed by 0.23 eV, or 25% of the changes' mean size. That met our own marks. It had no case like this one, with such a species on this sort of substrate, so these values' errors may be larger. The scale of Ga and As is set in a metallic crystal, and carries over to other materials less well. On such scales r²SCAN's binding energies of gases were off from measurements by -0.1 to +0.1 eV for Sn, -1.2 to -0.3 eV for Ti, -1.1 to -0.3 eV for Cr, +0.3 to +0.4 eV for Fe and +0.2 to +0.9 eV for Co (at most 0.3%), and no other element was tested. A distance between such a line and another element's has that error too, and shifts between like compounds should be surer. On the molecules by which we chose the PAW files, r²SCAN's shifts differed on average from those of all-electron PySCF, whose whole core relaxes, by 0.03 eV for O (2%; 8 molecules; 0.05 eV in the final-state part alone), 0.04 eV for Ga (2%; 4 molecules; 0.29 eV in the final-state part alone) and 0.07 eV for As (3%; 3 molecules; 0.03 eV in the final-state part alone). In tests on a few insulators and semiconductors, a line moved by 0.03 eV on average and 0.16 at most with the holes twice as far apart, at the same coverage (21 holes, in PBEsol); by 0.03 eV on average and 0.10 at most with a thicker slab (9 holes, in PBEsol); by 0.01 eV on average and 0.08 at most with a finer k-mesh (15 holes, in PBEsol); by 0.03 eV on average and 0.13 at most with a cutoff of 600 eV and exact projectors (9 holes, in r²SCAN). Between our thin slabs of one compound, the distance of the substrate's own lines from each other varies by up to about 0.4 eV (0.7 in SrTiO₃). No shift of a surface species from a free molecule was checked against measurements, and such a one also has the error of the face's vacuum level. The lines are for this coverage, and include the field of the species in the other cells. In three PBEsol tests outside metals, a quarter of the coverage moved a line by 0.14 to 0.37 eV, or 14 to 27% of the species' change to the vacuum level. A line also depends on its structure: bonds 0.02 Å shorter moved one molecule's Hf 4f by 0.22 eV.", "substrate": {"about": "Its own lines are of a hole on one atom near the clean slab's middle, which is only 4 Å under its outermost atoms, moved by their initial-state shifts to the mean of that element's atoms there.", "binding_energy_eV": {"Ga 2p3/2": {"r²SCAN": 1121.82, "HSE06": 1121.84, "PBEsol": 1121.66}, "As 3d5/2": {"r²SCAN": 45.7, "HSE06": 45.74, "PBEsol": 45.76}}, "electronic_permittivity_in_the_slab's_middle_in_r²SCAN": 11.8, "change_of_the_vacuum_level_from_the_clean_face's_in_r²SCAN_eV": 0.05}, "lines": [{"line": "O 1s", "atom": "O1", "which_is": "O in O2, bonded to O, and to 2 Ga of the surface", "atoms_like_it_with_itself": 1, "bond_lengths_ang": {"O": [1.5], "surface Ga": [1.91, 2.15]}, "height_over_the_clean_face's_outermost_heavy_atom_ang": -1.1, "doubt": "Its energy was slow to settle, probably as electrons drifted into a level that the hole pulls down. So every functional's value may include some or all of that transfer, and a measured line may be split, or lie higher. ", "binding_energy_eV": {"r²SCAN": 536.6, "HSE06": 536.67, "PBEsol": 536.66}, "shifts": [{"from": "free H2O's O bonded to 2 H", "eV": {"r²SCAN": -3.3, "HSE06": -3.23, "PBEsol": -3.24}, "initial-state_part_in_r²SCAN_eV": 2.05, "final-state_part_in_r²SCAN_eV": -5.35}], "in_r²SCAN": {"bader_charge_without_and_with_the_hole_e": [-0.74, -0.52], "species'_gain_of_bader_electrons_with_the_hole": 0.68, "correction_for_the_hole's_images_already_included_eV": 2.07}}, {"line": "O 1s", "atom": "O2", "which_is": "O in O2, bonded to O, and to As of the surface", "atoms_like_it_with_itself": 1, "bond_lengths_ang": {"O": [1.5], "surface As": [1.87]}, "height_over_the_clean_face's_outermost_heavy_atom_ang": 0.3, "doubt": "Its energy was slow to settle, probably as electrons drifted into a level that the hole pulls down. So every functional's value may include some or all of that transfer, and a measured line may be split, or lie higher. ", "binding_energy_eV": {"r²SCAN": 536.68, "HSE06": 536.8, "PBEsol": 536.7}, "shifts": [{"from": "free H2O's O bonded to 2 H", "eV": {"r²SCAN": -3.21, "HSE06": -3.1, "PBEsol": -3.2}, "initial-state_part_in_r²SCAN_eV": 2.02, "final-state_part_in_r²SCAN_eV": -5.23}], "in_r²SCAN": {"bader_charge_without_and_with_the_hole_e": [-0.58, -0.4], "species'_gain_of_bader_electrons_with_the_hole": 0.69, "correction_for_the_hole's_images_already_included_eV": 2.05}}, {"line": "Ga 2p3/2", "atom": "Ga3", "which_is": "surface Ga bonded to 3 As, and to O of the species", "atoms_like_it_with_itself": 2, "bond_lengths_ang": {"As": [2.44, 2.5, 2.52], "species O": [2.15]}, "height_over_the_clean_face's_outermost_heavy_atom_ang": -0.5, "binding_energy_eV": {"r²SCAN": 1122.08, "HSE06": 1122.12, "PBEsol": 1121.91}, "shifts": [{"from": "the substrate's own line", "eV": {"r²SCAN": 0.26, "HSE06": 0.28, "PBEsol": 0.25}, "initial-state_part_in_r²SCAN_eV": -0.12, "final-state_part_in_r²SCAN_eV": 0.38}], "in_r²SCAN": {"bader_charge_without_and_with_the_hole_e": [0.83, 0.79], "range_of_the_like_atoms'_initial-state_shifts_from_this_one_eV": [0.0, 0.07], "correction_for_the_hole's_images_already_included_eV": 2.07}}, {"line": "As 3d5/2", "atom": "As4", "which_is": "surface As bonded to 2 Ga, and to O of the species", "atoms_like_it_with_itself": 1, "bond_lengths_ang": {"Ga": [2.5, 2.52], "species O": [1.87]}, "height_over_the_clean_face's_outermost_heavy_atom_ang": 1.2, "binding_energy_eV": {"r²SCAN": 46.47, "HSE06": 46.53, "PBEsol": 46.49}, "shifts": [{"from": "the substrate's own line", "eV": {"r²SCAN": 0.78, "HSE06": 0.79, "PBEsol": 0.73}, "initial-state_part_in_r²SCAN_eV": 0.42, "final-state_part_in_r²SCAN_eV": 0.36}], "in_r²SCAN": {"bader_charge_without_and_with_the_hole_e": [0.19, 0.17], "correction_for_the_hole's_images_already_included_eV": 2.12}}], "agreement_of_the_functionals": {"shifts_whose_sign_they_agree_on": 4, "shifts_whose_sign_they_disagree_on": 0, "their_mean_span": "0.07 eV, or 4% of the shifts' mean size"}, "clean_face's_top_atoms'_binding_energies_in_r²SCAN_eV": ["As bonded to 3 Ga, 0.0 Å deep: 45.49", "Ga bonded to 3 As, 0.7 Å deep: 1122.11"], "structure": {"about": "In Å, with z along the outward normal. The atoms with lines are numbered, and the rest of the species and the slab's nearest atoms follow.", "cell_ang": [[11.98, 0.0, 0.0], [0.0, 11.295, 0.0], [0.0, 0.0, 20.0]], "atoms": ["O1 0.00 0.00 0.00", "O2 -0.27 0.49 1.39", "Ga3 1.54 -1.36 0.65", "As4 -0.34 -1.14 2.31", "Ga -0.20 1.37 -1.32", "As 1.70 -3.01 -1.14", "Ga -2.28 -1.52 0.78", "As 3.61 -0.02 1.13", "As -0.25 -0.19 -3.18", "As 1.80 2.69 -1.14"]}, "run_times": ["the ground state of a slab in VASP, in PBEsol and then r²SCAN, with its answer to a field (62 atoms): 678 s on 16 vCPUs (Intel Xeon).", "the ground state of a slab in VASP, in PBEsol and then r²SCAN and then HSE06 (62 atoms): 1,209 s on 16 vCPUs (AMD EPYC).", "a core hole of a slab in VASP, in PBEsol and then r²SCAN, 4 runs (62 atoms): 381 to 447 s each on 16 vCPUs (AMD EPYC, Intel Xeon).", "a core hole of a slab in VASP, in PBEsol and then r²SCAN and then HSE06, 4 runs (62 atoms): 537 to 1,487 s each on 16 vCPUs (AMD EPYC, Intel Xeon)."]}